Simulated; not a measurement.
{"formula": "MgCoSi2", "space_group": "Cmcm", "property": "relaxed structure and formation energy", "method": {"name": "r²SCAN", "program": "dft", "known_error": "On alloys and other crystals with few anions or none in our tests, it missed measured formation enthalpies by 0.05 eV per atom and volumes by 1.5% on average. Its competing phases and elements may have used any of our builds. Put on one zero, their energies agreed within 0.13 meV per atom in nine of ten, but about one magnetic run in fifty ended in another state."}, "notes": ["A learned potential took the relaxation's first steps, and DFT finished it. No distortion of lower symmetry was looked for, except any that an order of spins or orbitals brings, so the crystal may be unstable against one.", "The hull is built from a list of measured and predicted phases of these elements, in the same method. Most of those were relaxed by a learned potential and then loosely by DFT, which in a few left the potential's cell as it was.", "In our tests the cohesive energies of 22 transition metals missed by 0.4 eV per atom on average, and a compound carries its elements' errors in proportion.", "The states at the Fermi level are averaged over about 0.1 eV.", "The formation energy is relative to hcp Mg, ferromagnetic fcc Co (lower in r²SCAN than its usual form) and diamond Si.", "Our list of phases has no other structure of this formula, so none was compared.", "r²SCAN puts the magnetic metals Cr, Fe and Co too low in energy beside many of their compounds, so one that has been made can seem unstable, most of all where that element is among its competing phases. In our tests, the formation energies of CoSb, Co₂P, Zr₂Co, HfCo₂, FeGe, FeSi and Cr₃Si lay about 0.1 to 0.2 eV per atom above measured ones, but those of Pt's alloys with Cr or Fe (CrPt₃, FePt, FePt₃ and Fe₃Pt) lay about as far below."], "values": {"formation_energy_eV_per_atom": -0.291, "energy_above_hull_meV_per_atom": 55, "cohesive_energy_eV_per_atom": 4.23, "band_gap_eV": 0.0, "states_at_fermi_level_per_eV_per_atom": 0.33, "unenhanced_sommerfeld_coefficient_mJ_per_K2_per_mol_of_atoms": 0.77, "density_g_per_cm3": 4.26, "volume_Å3_per_atom": 13.57, "magnetic_order": "none", "dimensions_of_bonding": 3, "is_polar": false, "nearest_neighbours_Å": {"Co–Si": 2.33, "Mg–Co": 2.48}, "neighbours": {"Mg": "3 Co (1 at 2.48 and 2 at 2.67 Å) and 10 Si (4 at 2.83, 2 at 2.88 and 4 at 2.95 Å)", "Co": "6 Si at 2.33 Å and 3 Mg (1 at 2.48 and 2 at 2.67 Å)", "Si": "3 Co at 2.33 Å, 4 Si (2 at 2.58, 1 at 2.71 and 1 at 2.80 Å) and 5 Mg (2 at 2.83, 1 at 2.88 and 2 at 2.95 Å)"}, "shortest_distances_of_other_pairs_Å": {"Mg–Mg": 3.55, "Co–Co": 3.62}, "lowest_mixture_of_other_formulas": [{"formula": "CoSi2", "space_group": "Fm-3m", "share_of_atoms": 0.375, "formation_energy_eV_per_atom": -0.401, "structure_is_from": "the Materials Project"}, {"formula": "Mg2Si", "space_group": "Fm-3m", "share_of_atoms": 0.375, "formation_energy_eV_per_atom": -0.204, "structure_is_from": "the Materials Project"}, {"formula": "CoSi", "space_group": "P2_13", "share_of_atoms": 0.25, "formation_energy_eV_per_atom": -0.479, "structure_is_from": "the Materials Project"}], "energy_above_that_mixture_meV_per_atom": 55}, "structure": {"cell": {"a": 3.616, "b": 8.886, "c": 6.758}, "sites": [["Mg", "4c", 0, 0.0611, 0.25], ["Co", "4c", 0, 0.7825, 0.25], ["Si", "8f", 0, 0.3468, 0.0494]], "relaxed_in": "r²SCAN", "before_relaxation": {"source": "a calculated one from the Alexandria database", "space_group": "Cmcm", "cell": {"a": 3.63, "b": 8.926, "c": 6.859}, "sites": [["Mg", "4c", 0, 0.0609, 0.25], ["Co", "4c", 0, 0.7817, 0.25], ["Si", "8f", 0, 0.348, 0.0487]]}}, "notes_on_the_results": {"notes": ["The relaxed crystal is itself among the listed phases, one from Alexandria.", "No lower state came from starting with parallel or opposed spins."]}, "run_times": {"relaxation_and_ground_state": ["The learned potential PET-OMat, first guess at the structure, which DFT may not use (8 atoms): 11 s on 4 vCPUs (AMD EPYC).", "r²SCAN single point, 10 runs: from 5 s (8 atoms, 288 k-points, spin-polarised, light settings) to 34 s (16 atoms, 144 k-points, spin-polarised, light settings) on 4 vCPUs, summing to 2.5 min.", "r²SCAN single point (16 atoms, 144 k-points, spin-polarised, light settings): 8 s on 16 vCPUs (AMD EPYC).", "r²SCAN relaxation, 2 runs (8 atoms): 15 s (800 k-points, 5 steps) and 30 s (432 k-points, 7 steps) on 4 vCPUs (Intel Xeon).", "r²SCAN single point with band energies (8 atoms, 480 k-points, bands at 315 k-points): 6 s on 16 vCPUs (AMD EPYC).", "Together these used 17 vCPU-minutes."]}}